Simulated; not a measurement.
{"formula": "Mg6AgIn2", "space_group": "C2/m", "property": "plasma frequency and Fermi velocity", "method": {"name": "r²SCAN", "program": "The DFT code and BoltzTraP2 26.3.1", "known_error": "In our tests on 28 metals, its plasma frequencies missed the measured ones by 13% in the median and were mostly too high, most of all in the magnets Fe and FeSn, at 1.7 and 2.6 times the measured."}, "notes": ["BoltzTraP2 interpolated the bands from 13393 irreducible k-points. The sums over the Fermi surface are at 300 K, without spin–orbit coupling. The plasma frequency is Drude's, unscreened. All electrons are taken to have one mean free path λ, which isn't calculated. Correlations that make electrons heavier are left out."], "structure": {"cell": {"a": 9.721, "b": 4.471, "c": 9.276, "beta": 106.83}, "sites": [["Mg", "4i", 0.0036, 0, 0.6778], ["Mg", "4i", 0.3326, 0, 0.1023], ["Mg", "4i", 0.3349, 0, 0.4466], ["Ag", "2a", 0, 0, 0], ["In", "4i", 0.3347, 0, 0.7768]], "relaxed_in": "r²SCAN", "starting_structure": "a calculated one from the Alexandria database"}, "values": {"plasma_frequency_eV": 6.7, "rms_fermi_velocity_1e5_m_per_s": 10.1, "resistivity_times_mean_free_path_1e-16_ohm_m2": 11.8, "lowest_plasma_frequency_eV": 6.27, "highest_plasma_frequency_eV": 6.95, "resistivity_times_mean_free_path_along_best_axis_1e-16_ohm_m2": 11.2, "resistivity_times_mean_free_path_along_worst_axis_1e-16_ohm_m2": 13.1}, "ground_state": {"method": "r²SCAN", "program": "dft", "energy_above_hull_meV_per_atom": 51, "magnetic_order": "none"}, "notes_on_the_results": {"notes": ["The plasma frequency is 6.95 eV along b, 6.86 along [10−1] and 6.27 at 3° from [101], with a root mean square of 6.70. On their own k-mesh, these sums have 0.36 states per eV and atom at the Fermi level.", "The resistivity times λ is 11.2 × 10⁻¹⁶ Ω m² at 11° from [10−1], 11.3 along b and 13.1 at 14° from [101], with a harmonic mean of 11.8.", "The remaining notes are on the crystal's structure and ground state.", "The crystal lies 51 meV per atom above another structure of this formula, one from Alexandria in space group P-62m."]}, "run_times": {"this_property": ["r²SCAN single point with band energies, 20 runs (9 atoms, 240 k-points): from 14 s (bands at 320 k-points) to 54 s (bands at 1,913 k-points) on 16 vCPUs (Intel Xeon), summing to 11 min.", "BoltzTraP2, band interpolation and Boltzmann transport, 4 runs (9 atoms): from 12 s (8 bands, 112 irreducible k-points) to 37 s (7 bands, 2,248 irreducible k-points) on 4 vCPUs (AMD EPYC), summing to 96 s.", "BoltzTraP2, band interpolation and Boltzmann transport, 2 runs (9 atoms): 96 s (7 bands, 6,042 irreducible k-points) and 9.2 min (8 bands, 13,393 irreducible k-points) on 32 vCPUs (Intel Xeon).", "Together these used 8.9 vCPU-hours."]}}